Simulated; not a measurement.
{"material": "amorphous SiO₂/largely crystalline HfO₂ with an oxide layer of 50% Al and 50% Ca", "family": "dipole layers between amorphous silica and largely crystalline hafnia", "design": {"dopant": "Ca", "codopant": "Al", "share": 50}, "added_cations_1e14_per_cm2": {"Al": 3.63, "Ca": 3.63}, "method": "Learned potentials made this structure. NEP89 quenched the two films, and PET-MAD relaxed them, and then, with every mass set to 25 u, melted the middle of the stack at 5000 K, held it at 3200 K for 4.5 ps, cooled it to 1400 K in 9 ps and then to 100 K, and relaxed it. r²SCAN at 500 eV (PAW, Γ point, dipole correction) then relaxed it for up to 12 steps, towards 0.12 eV/Å. Atoms tagged 0 stayed where the potentials put them, and those tagged 2 moved as one body. The undoped stacks' and crystalline oxides' values were calculated beforehand in the DFT code, with the same PAW files. A threshold shift is the vacuum step of a blank, which is the same stack with a layer of HfO₂, less this stack's.", "check_against_measurements": "This method missed its check: for six elements, differences between mean shifts were 0.32 V off, where 0.25 was allowed and predicting no change gives 0.44. That supports a large change's direction, and not its size. The other quantities are unchecked. Measured with Al alone, in other stacks: +40 mV for each 10¹⁴/cm² (Suarez-Segovia et al., IEEE Electron Device Letters), and +0.12 V for 0.56 nm of its oxide (Zheng et al., IEEE Transactions on Electron Devices, 2022). No measured shift was compared for Ca.", "limits": "There is no silicon channel, gate metal or fixed charge, and the layer was put at the interface by hand. The potentials have no explicit long-range electrostatics. PET-MAD's energies favour large dipoles more than r²SCAN's do, so it probably exaggerates differences between layers. The slab's free faces can set its gap. The melt's height is fixed by an assumed volume for each oxide, which the added thickness mostly repeats.", "note": "This is one small glass. Its step scatters from glass to glass by 0.6 to 1.2 V, depending on the layer, so only the mean of many is a prediction. A state's shares are as the DFT code divides it among the atoms, and another division would give other shares.", "zero_of_the_shifts": "The blank only adds HfO₂ to HfO₂, which should shift nothing, yet its vacuum step lies 0.26 ± 0.05 V from that of the stack with no layer, for an unknown cause. So the zero of these shifts is unsure by about that much, and those from the blank were mostly more negative than the measured ones.", "threshold_shift_of_all_cells_V": {"mean": -0.407, "standard_error": 0.08, "cells": 128, "mean_from_the_stack_with_no_layer": -0.143}, "r2SCAN": {"vacuum_step_hafnia_less_silica_eV": -0.737, "slab_gap_eV": 4.292, "highest_filled_state_shares": {"O": 0.94, "Si": 0.01, "Hf": 0.04, "Ca": 0.0, "Al": 0.01}, "lowest_empty_state_shares": {"O": 0.4, "Si": 0.0, "Hf": 0.6, "Ca": 0.0, "Al": 0.0}, "threshold_shift_V": -0.94, "largest_force_left_eV_per_angstrom": 0.114, "dopants": {"Al": {"effective_coordination_number": 3.95, "oxygen_bond_angstrom": 1.762, "share_of_its_oxygens_on_Si": 0.36, "share_of_its_oxygens_on_Hf": 0.5}, "Ca": {"effective_coordination_number": 4.56, "oxygen_bond_angstrom": 2.348, "share_of_its_oxygens_on_Si": 0.74, "share_of_its_oxygens_on_Hf": 0.21}}, "Si_O_Si_bridges": 43, "oxygens_on_one_Si": 10, "O_O_bonds": 0}, "structure_from_the_learned_potentials": {"cell_angstrom": [10.5, 10.5, 29.0], "elements": "O O O O Si O O Si Si Si O O Si O O O O Si Si O O O O O Si Si O Si O O O O O Si Si Si O Si Si Si Si O O O O O O Si O O O O O O O O O O Si Si Si O O Si O O Si O O O Si O O O Hf O O Hf O O O Hf O O Hf O Hf Hf O O O O Hf Hf Hf O O O Hf Hf O O O O O O O Hf Hf Hf Hf O O Hf Hf O O O O Hf O O Hf Hf O Hf O Hf O O O Hf O O O O O O Hf O O O O O O O O Ca O Al Ca Al Ca Ca Al Al O O O O O O", "tags": "010010111110011101101110100110101000000001110010011010100001000001101110212112121222212221121112211222222211111112221111121121121212121222221211111111111111111111", "positions_angstrom": [[6.782, 2.084, 7.693], [7.538, 7.871, 11.02], [2.41, 1.189, 8.491], [6.141, 0.869, 5.454], [0.569, 8.458, 11.996], [6.708, 7.78, 6.722], [2.112, 8.719, 11.929], [10.387, 0.738, 11.686], [10.284, 5.031, 9.974], [5.324, 7.356, 14.555], [0.073, 4.434, 13.077], [4.824, 8.987, 5.574], [7.979, 6.825, 7.14], [5.2, 2.436, 12.199], [4.91, 5.803, 10.234], [10.172, 8.189, 10.579], [10.348, 5.186, 8.375], [2.39, 0.443, 9.913], [8.81, 7.478, 10.074], [9.706, 1.882, 8.096], [1.252, 1.035, 10.898], [9.127, 6.621, 15.863], [8.921, 5.867, 10.41], [5.014, 4.557, 7.89], [4.74, 2.091, 10.683], [10.426, 5.354, 6.76], [1.465, 5.712, 6.308], [9.549, 3.496, 12.182], [2.206, 9.405, 9.457], [2.702, 5.34, 8.586], [10.011, 3.56, 10.6], [10.083, 3.88, 6.203], [9.892, 1.937, 12.692], [9.359, 0.531, 8.93], [7.016, 2.098, 6.08], [4.957, 0.007, 6.182], [5.346, 5.989, 5.632], [6.513, 0.741, 8.55], [1.21, 9.049, 8.214], [5.143, 7.518, 6.242], [9.977, 2.309, 6.549], [5.924, 7.37, 12.957], [6.44, 9.918, 12.366], [7.989, 3.725, 12.325], [9.336, 6.486, 6.264], [7.905, 10.429, 8.569], [3.752, 0.757, 10.732], [2.366, 6.455, 7.459], [0.948, 1.643, 6.214], [5.39, 10.203, 16.438], [6.073, 1.379, 9.993], [7.331, 5.355, 7.329], [10.364, 9.874, 12.517], [8.602, 1.874, 5.74], [4.049, 3.331, 9.917], [1.222, 7.476, 8.004], [6.362, 3.542, 5.68], [3.753, 7.246, 7.105], [2.174, 0.802, 6.894], [1.003, 5.708, 12.534], [5.979, 4.816, 6.61], [10.334, 9.829, 8.489], [5.356, 10.391, 7.779], [4.13, 4.898, 9.207], [1.809, 9.721, 6.866], [1.022, 5.588, 10.886], [3.247, 5.033, 14.54], [3.577, 0.885, 6.074], [9.232, 0.758, 10.531], [2.458, 5.56, 13.194], [7.125, 8.492, 12.524], [8.545, 7.534, 8.46], [7.5, 5.526, 21.72], [0.825, 6.925, 17.79], [2.248, 6.645, 22.017], [0.426, 1.702, 17.58], [6.352, 2.376, 14.726], [9.25, 1.394, 22.018], [8.292, 8.353, 13.584], [7.498, 8.052, 21.528], [8.975, 3.524, 15.849], [3.998, 4.061, 23.117], [3.99, 2.805, 21.534], [5.749, 8.018, 23.48], [2.248, 1.396, 22.018], [7.464, 6.546, 18.055], [5.75, 6.644, 22.012], [3.998, 9.31, 23.114], [2.251, 5.211, 23.546], [9.205, 1.676, 19.802], [2.511, 10.273, 16.344], [0.495, 8.052, 21.53], [7.41, 7.99, 19.412], [2.031, 0.374, 18.106], [3.91, 2.923, 19.367], [5.752, 5.21, 23.54], [0.497, 2.802, 21.535], [5.709, 6.762, 19.9], [5.856, 0.313, 18.167], [5.75, 1.394, 22.016], [9.249, 2.766, 23.488], [2.246, 8.018, 23.486], [5.749, 10.458, 23.543], [2.25, 10.46, 23.544], [3.998, 0.279, 21.724], [7.498, 2.802, 21.532], [5.797, 4.093, 19.612], [8.974, 5.22, 17.15], [7.509, 2.918, 19.421], [0.346, 3.038, 19.24], [3.947, 7.963, 19.441], [2.476, 9.276, 19.25], [4.004, 6.758, 17.835], [0.498, 9.307, 23.115], [7.499, 9.306, 23.113], [9.25, 10.457, 23.545], [3.97, 1.307, 18.148], [0.164, 9.772, 18.466], [9.035, 4.191, 19.162], [9.186, 0.256, 17.584], [9.279, 7.312, 19.876], [7.5, 0.277, 21.726], [2.214, 5.475, 17.843], [5.639, 5.461, 18.161], [9.248, 8.015, 23.483], [0.638, 8.026, 19.353], [2.128, 4.096, 19.402], [7.5, 4.06, 23.113], [4.039, 4.199, 17.779], [9.248, 5.209, 23.542], [5.853, 1.595, 19.875], [0.5, 4.059, 23.119], [2.084, 1.651, 19.838], [5.748, 2.769, 23.484], [4.04, 0.667, 14.068], [0.5, 0.275, 21.725], [0.501, 5.524, 21.726], [2.248, 2.769, 23.49], [9.251, 6.643, 22.013], [3.99, 8.054, 21.53], [0.418, 4.356, 17.537], [3.998, 5.528, 21.725], [5.506, 9.2, 19.276], [3.549, 3.463, 14.365], [2.225, 5.131, 15.795], [8.831, 9.621, 16.088], [0.277, 7.11, 12.887], [7.291, 1.492, 12.672], [2.271, 6.767, 19.92], [8.277, 8.07, 15.33], [0.694, 3.281, 15.563], [4.724, 2.253, 13.972], [4.077, 9.498, 12.448], [6.611, 5.5, 11.535], [7.332, 2.899, 16.069], [3.983, 10.06, 15.432], [4.634, 5.876, 14.712], [7.464, 1.713, 17.524], [7.796, 9.81, 18.645], [4.187, 8.501, 14.57], [6.965, 4.257, 17.154], [6.55, 7.568, 15.542]]}, "structure_after_r2SCAN": {"cell_angstrom": [10.5, 10.5, 29.0], "elements": "O O O O Si O O Si Si Si O O Si O O O O Si Si O O O O O Si Si O Si O O O O O Si Si Si O Si Si Si Si O O O O O O Si O O O O O O O O O O Si Si Si O O Si O O Si O O O Si O O O Hf O O Hf O O O Hf O O Hf O Hf Hf O O O O Hf Hf Hf O O O Hf Hf O O O O O O O Hf Hf Hf Hf O O Hf Hf O O O O Hf O O Hf Hf O Hf O Hf O O O Hf O O O O O O Hf O O O O O O O O Ca O Al Ca Al Ca Ca Al Al O O O O O O", "tags": "010010111110011101101110100110101000000001110010011010100001000001101110212112121222212221121112211222222211111112221111121121121212121222221211111111111111111111", "positions_angstrom": [[6.782, 2.084, 7.693], [7.33, 7.773, 10.892], [2.41, 1.189, 8.491], [6.141, 0.869, 5.454], [0.412, 8.441, 12.022], [6.708, 7.78, 6.722], [1.946, 8.668, 11.855], [10.362, 0.721, 11.706], [10.22, 5.022, 9.96], [5.073, 7.316, 14.421], [-0.024, 4.441, 13.027], [4.824, 8.987, 5.574], [7.979, 6.825, 7.14], [5.128, 2.46, 12.108], [4.888, 5.783, 10.254], [9.986, 8.206, 10.633], [10.348, 5.186, 8.375], [2.36, 0.432, 9.902], [8.69, 7.435, 10.075], [9.706, 1.882, 8.096], [1.229, 0.992, 10.905], [8.795, 6.483, 15.616], [8.837, 5.824, 10.389], [5.014, 4.557, 7.89], [4.695, 2.082, 10.61], [10.426, 5.354, 6.76], [1.465, 5.712, 6.308], [9.496, 3.465, 12.138], [2.22, 9.394, 9.441], [2.702, 5.34, 8.586], [9.981, 3.539, 10.567], [10.083, 3.88, 6.203], [9.909, 1.946, 12.695], [9.359, 0.531, 8.93], [7.016, 2.098, 6.08], [4.957, 0.007, 6.182], [5.346, 5.989, 5.632], [6.513, 0.741, 8.55], [1.21, 9.049, 8.214], [5.143, 7.518, 6.242], [9.977, 2.309, 6.549], [5.689, 7.327, 12.825], [6.282, 9.857, 12.206], [7.928, 3.63, 12.255], [9.336, 6.486, 6.264], [7.905, 10.429, 8.569], [3.739, 0.736, 10.676], [2.366, 6.455, 7.459], [0.948, 1.643, 6.214], [5.049, 10.167, 16.136], [6.062, 1.388, 9.977], [7.331, 5.355, 7.329], [10.272, 9.878, 12.563], [8.602, 1.874, 5.74], [4.008, 3.314, 9.842], [1.222, 7.476, 8.004], [6.362, 3.542, 5.68], [3.753, 7.246, 7.105], [2.174, 0.802, 6.894], [0.908, 5.719, 12.497], [5.979, 4.816, 6.61], [10.334, 9.829, 8.489], [5.356, 10.391, 7.779], [4.13, 4.898, 9.207], [1.809, 9.721, 6.866], [0.929, 5.629, 10.854], [3.078, 4.945, 14.433], [3.577, 0.885, 6.074], [9.223, 0.763, 10.533], [2.393, 5.538, 13.062], [6.918, 8.414, 12.379], [8.545, 7.534, 8.46], [7.103, 5.35, 21.427], [0.37, 6.725, 17.532], [1.851, 6.469, 21.724], [0.073, 1.548, 17.309], [6.152, 2.184, 14.528], [8.853, 1.218, 21.725], [8.119, 8.221, 13.385], [7.101, 7.876, 21.235], [8.68, 3.41, 15.621], [3.601, 3.886, 22.824], [3.593, 2.629, 21.24], [5.351, 7.842, 23.186], [1.851, 1.221, 21.725], [7.092, 6.39, 17.775], [5.353, 6.468, 21.718], [3.6, 9.135, 22.821], [1.854, 5.035, 23.253], [8.831, 1.5, 19.508], [2.145, 10.189, 16.025], [0.098, 7.876, 21.237], [7.022, 7.833, 19.122], [1.671, 0.209, 17.818], [3.549, 2.753, 19.091], [5.354, 5.034, 23.247], [0.099, 2.627, 21.242], [5.322, 6.595, 19.608], [5.512, 0.168, 17.888], [5.352, 1.218, 21.723], [8.852, 2.591, 23.195], [1.849, 7.843, 23.193], [5.351, 10.282, 23.25], [1.852, 10.284, 23.251], [3.601, 0.104, 21.431], [7.101, 2.626, 21.239], [5.43, 3.945, 19.338], [8.657, 5.102, 16.917], [7.138, 2.788, 19.151], [-0.01, 2.868, 18.984], [3.573, 7.796, 19.154], [2.105, 9.087, 18.915], [3.631, 6.603, 17.55], [0.101, 9.131, 22.822], [7.102, 9.131, 22.82], [8.852, 10.281, 23.252], [3.598, 1.145, 17.884], [-0.194, 9.619, 18.219], [8.681, 4.034, 18.917], [8.848, 0.148, 17.382], [8.885, 7.144, 19.589], [7.102, 0.101, 21.433], [1.844, 5.33, 17.642], [5.267, 5.302, 17.876], [8.851, 7.84, 23.19], [0.242, 7.863, 19.07], [1.77, 3.924, 19.169], [7.103, 3.884, 22.82], [3.666, 4.035, 17.523], [8.851, 5.034, 23.249], [5.473, 1.44, 19.586], [0.102, 3.883, 22.826], [1.699, 1.472, 19.552], [5.35, 2.594, 23.191], [3.778, 0.58, 13.779], [0.102, 0.1, 21.432], [0.104, 5.348, 21.433], [1.85, 2.593, 23.197], [8.854, 6.467, 21.72], [3.593, 7.878, 21.237], [0.091, 4.186, 17.298], [3.601, 5.352, 21.432], [5.119, 9.023, 18.92], [3.435, 3.398, 14.219], [1.948, 5.004, 15.586], [8.568, 9.543, 15.847], [0.161, 7.088, 12.912], [7.167, 1.414, 12.548], [1.883, 6.59, 19.61], [8.037, 7.987, 15.136], [0.391, 3.134, 15.345], [4.534, 2.136, 13.797], [3.954, 9.347, 12.245], [6.542, 5.397, 11.583], [7.067, 2.763, 15.865], [3.636, 9.995, 15.155], [4.454, 5.812, 14.682], [7.131, 1.58, 17.291], [7.429, 9.645, 18.367], [3.89, 8.406, 14.372], [6.633, 4.11, 16.909], [6.301, 7.611, 15.371]]}, "run_times": ["melt and quench of 2 cells with the learned potential PET-MAD, 64 runs (162 atoms): 1,917 to 4,628 s each on 4 vCPUs (AMD EPYC, Intel Xeon).", "r²SCAN relaxation, 128 runs (162 atoms): 103 to 1,247 s each on 16 vCPUs (AMD EPYC, Intel Xeon).", "HSE06 single point, 4 runs (162 atoms): 404 to 486 s each on 16 vCPUs (AMD EPYC)."]}